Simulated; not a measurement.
{"formula": "NaPN2", "space_group": "I-42d", "property": "large polarons", "method": {"name": "r²SCAN, by Fröhlich's model and Feynman's solution of it, from the band masses, the Born charges and the vibrations at Γ", "program": "dft", "known_error": "In our tests on six simple semiconductors and halides, the electrons' coupling lay within 20% of the value that follows from measurements in five (listed by Devreese, arXiv:cond-mat/0004497) and was half of it in CuCl (whose measured phonon we took from memory), and holes, edges of d or f bands and compounds of Pb, Bi or Po weren't tested."}, "notes": ["Masses are in electron masses, at the polar phonons' energy from each band edge, and α is the Fröhlich coupling. The model leaves out short-range forces, which can trap a carrier whatever its α.", "Here k is in the reciprocal vectors of the cell that is given.", "The remaining notes are on the crystal's structure and ground state.", "The measured crystal that matches it was made under high pressure, and may be only metastable at normal pressure.", "The gap in r²SCAN is typically 20 to 30% too narrow, by our tests."], "values": {"electron_frohlich_coupling": 1.93, "electron_polaron_binding_meV": 174, "electron_polaron_mass_m_e": 1.3, "hole_frohlich_coupling": null, "hole_polaron_binding_meV": null, "hole_polaron_mass_m_e": null, "mean_longitudinal_polar_phonon_meV": 86}, "structure": {"cell": {"a": 4.959, "c": 6.983}, "sites": [["Na", "4a", 0, 0, 0], ["P", "4b", 0, 0, 0.5], ["N", "8d", 0.3741, 0.25, 0.125]], "relaxed_in": "r²SCAN", "starting_structure": "a measured one from the Crystallography Open Database"}, "ground_state": {"method": "r²SCAN", "program": "dft", "energy_above_hull_meV_per_atom": 0, "magnetic_order": "none"}, "notes_on_the_results": {"notes": ["ε∞ is 3.78 and ε₀ is 9.34, and 1/ε∞ − 1/ε₀, as a mean over directions, is 0.155. The longitudinal polar modes that screen most lie between 23 and 149 meV. One mean stands for them only roughly.", "Electrons, at Γ: the conductivity mass is 0.88, and α uses ⟨√m⟩² = 0.91. Summed over the polar modes, α is 1.93, and with a mean phonon of 88 meV the length √(ħ/2mω) is 6.9 Å. The polaron is bound by 174 meV, and its mass is 1.3.", "Holes, at a point near k = (0.37, 0.37, 0): the conductivity mass is 1.7, and α uses ⟨√m⟩² = 1.8. Summed over the polar modes, α is 2.75, and with a mean phonon of 87 meV the length √(ħ/2mω) is 4.9 Å. The polaron is bound by 248 meV, and its mass is 3.2. So heavy a carrier, with so short a length, may really be a small polaron, which this model doesn't describe. None of these numbers for the holes counts as a value, since in r²SCAN another valley at the zone-boundary point k = (0.5, 0, 0.5), or a flat stretch of the band, lies within 0.05 eV of their edge, and the model leaves that out."]}, "run_times": {"this_property": ["r²SCAN DFPT Γ-point phonons, permittivity and Born charges with their ground state (8 atoms, 5×5×5 k-mesh, further k-points of its own for the field's response): 13 s on 4 vCPUs (AMD EPYC 9R45).", "r²SCAN single point with band energies, 5 runs (8 atoms, 5×5×5 k-mesh): from 5 s (bands at 9 k-points) to 9 s (bands at 92 k-points) on 4 vCPUs (AMD EPYC), summing to 30 s.", "Together these used 2.9 vCPU-minutes."]}}